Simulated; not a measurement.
{"material": "amorphous SiO₂/largely crystalline HfO₂ with an oxide layer of Sr, at 10.9×10¹⁴ cations/cm²", "family": "thinner and thicker dipole layers between amorphous silica and largely crystalline hafnia", "design": {"dopant": "Sr", "codopant": null, "share": 50, "cations": 12}, "added_cations_1e14_per_cm2": {"Sr": 10.88}, "method": "Learned potentials made this structure. NEP89 quenched the two films, and PET-MAD relaxed them, and then, with every mass set to 25 u, melted the middle of the stack at 5000 K, held it at 3200 K for 4.5 ps, cooled it to 1400 K in 9 ps and then to 100 K, and relaxed it. r²SCAN at 500 eV (PAW, Γ point, dipole correction) then relaxed it for up to 12 steps, towards 0.12 eV/Å. Atoms tagged 0 stayed where the potentials put them, and those tagged 2 moved as one body. The undoped stacks' and crystalline oxides' values were calculated beforehand in the DFT code, with the same PAW files. A threshold shift is the vacuum step of a blank, which is the same stack with a layer of HfO₂, less this stack's. The blank's layer has as many cations as this one. What HSE06 adds to the blank is taken from a blank with eight. No cell was tested for whether bonds still join the silica to the hafnia.", "check_against_measurements": "At this dose the method failed its check. With La, Al and Y, mean shifts from the blank were 0.37 V off, where predicting no shift gives 0.29, though the three came out in the measured order. From the stack with no layer, which wasn't the check's zero, they were 0.20 V off. The measured values were interpolated or scaled from other doses, and the other elements and quantities are unchecked at this one. Measured with Sr alone, in other stacks: the most negative of five caps of unknown dose (Kirsch et al., Applied Physics Letters, 2008), whose shifts were 0.25 to 0.6 V in size (Sivasubramani et al., VLSI Symposium 2007).", "limits": "There is no silicon channel, gate metal or fixed charge, and the layer was put at the interface by hand. The potentials have no explicit long-range electrostatics. PET-MAD's energies favour large dipoles more than r²SCAN's do, so it probably exaggerates differences between layers. The slab's free faces can set its gap. The melt's height is fixed by an assumed volume for each oxide, which the added thickness mostly repeats.", "note": "This is one small glass. Its step scatters from glass to glass by 0.6 to 1.2 V, depending on the layer, so only the mean of many is a prediction. A state's shares are as the DFT code divides it among the atoms, and another division would give other shares.", "zero_of_the_shifts": "The blank only adds HfO₂ to HfO₂, which should shift nothing, yet its vacuum step lies 0.41 ± 0.05 V from that of the stack with no layer, for an unknown cause. So the zero of these shifts is unsure by about that much, and those from the blank were mostly more negative than the measured ones.", "threshold_shift_of_all_cells_V": {"mean": -1.608, "standard_error": 0.092, "cells": 128, "mean_from_the_stack_with_no_layer": -1.198}, "r2SCAN": {"vacuum_step_hafnia_less_silica_eV": 0.01, "slab_gap_eV": 3.634, "highest_filled_state_shares": {"Si": 0.0, "O": 0.94, "Hf": 0.04, "Sr": 0.02}, "lowest_empty_state_shares": {"Si": 0.07, "O": 0.52, "Hf": 0.02, "Sr": 0.4}, "threshold_shift_V": -2.592, "largest_force_left_eV_per_angstrom": 0.102, "dopants": {"Sr": {"effective_coordination_number": 4.91, "oxygen_bond_angstrom": 2.505, "share_of_its_oxygens_on_Si": 0.67, "share_of_its_oxygens_on_Hf": 0.36}}, "Si_O_Si_bridges": 40, "oxygens_on_one_Si": 16, "O_O_bonds": 0}, "structure_from_the_learned_potentials": {"cell_angstrom": [10.5, 10.5, 30.0], "elements": "Si O O O O O Si O O O O O Si Si O Si O O O Si O O O Si O Si Si Si O O Si Si O Si Si Si O O O Si Si O Si O O Si O O O O O Si O Si O O O O Si O Si O Si O O O O O O O O O O O O O O O Hf Hf O O O O O Hf Hf Hf Hf O O O O O O O Hf O Hf Hf O Hf O Hf Hf O O O O O Hf O O O O O O Hf O O O Hf O O Hf Hf O Hf O O Hf O Hf Hf O Hf O O O O O O Hf Hf Sr Sr Sr Sr Sr O Sr Sr O O Sr Sr O Sr O O O O O Sr Sr O O O", "tags": "110111110011111110000100100001110110001000001000001010101010001011100111111222121221212111212211212222212221112112122112121111122212212211122211111111111111111111111111", "positions_angstrom": [[10.44, 2.362, 11.386], [7.711, 1.295, 14.275], [5.498, 1.942, 7.594], [5.34, 6.794, 10.704], [9.677, 1.535, 12.552], [3.354, 8.137, 9.529], [2.423, 6.821, 9.234], [9.705, 7.276, 15.56], [8.62, 5.064, 6.494], [3.021, 6.167, 7.8], [4.207, 1.267, 12.495], [7.27, 3.131, 10.453], [4.771, 8.193, 10.273], [4.409, 5.086, 13.791], [2.384, 5.768, 10.408], [2.544, 1.609, 12.735], [4.671, 4.216, 12.478], [2.45, 4.68, 5.591], [6.457, 4.384, 7.823], [3.416, 8.642, 6.055], [3.221, 0.674, 7.234], [8.213, 5.483, 9.158], [1.993, 8.897, 6.851], [6.089, 3.212, 6.772], [1.537, 2.506, 11.763], [8.752, 9.887, 7.116], [2.376, 6.126, 6.285], [6.188, 8.374, 7.606], [5.011, 3.895, 5.768], [4.696, 9.339, 11.482], [6.659, 6.673, 14.958], [3.917, 10.114, 12.75], [9.232, 0.253, 5.817], [8.241, 4.425, 10.531], [8.591, 0.424, 13.246], [0.744, 7.982, 7.378], [3.233, 3.182, 7.587], [9.786, 8.64, 7.289], [0.968, 7.495, 8.901], [7.53, 5.58, 7.61], [8.826, 3.444, 6.395], [0.48, 1.343, 7.434], [0.002, 1.269, 5.874], [3.533, 9.895, 5.025], [2.925, 5.724, 14.011], [3.462, 3.5, 5.987], [7.404, 2.807, 5.924], [4.726, 8.61, 6.988], [8.807, 0.345, 8.435], [3.287, 2.171, 5.08], [7.823, 5.465, 14.987], [3.953, 1.818, 8.136], [9.738, 7.404, 12.915], [2.821, 0.724, 5.628], [9.414, 9.754, 14.236], [9.991, 2.781, 5.468], [4.096, 1.781, 9.694], [9.069, 2.975, 7.937], [9.213, 5.681, 15.887], [6.768, 6.92, 7.188], [9.789, 1.638, 8.494], [0.836, 6.633, 6.447], [9.176, 8.121, 14.207], [7.237, 9.408, 6.942], [4.185, 9.556, 14.22], [10.36, 1.609, 9.968], [9.826, 3.866, 11.046], [3.229, 7.18, 5.374], [1.272, 0.677, 5.113], [7.852, 5.282, 11.812], [2.266, 10.445, 12.611], [5.982, 8.789, 9.206], [1.143, 5.477, 21.093], [9.029, 5.491, 21.278], [8.755, 5.448, 17.423], [10.142, 5.465, 24.926], [2.085, 5.471, 24.965], [7.653, 3.723, 23.157], [2.378, 1.926, 19.211], [0.937, 0.215, 24.546], [1.108, 8.968, 20.986], [10.179, 3.714, 22.969], [2.086, 8.964, 24.965], [6.703, 6.969, 19.691], [4.886, 5.477, 24.907], [10.422, 0.219, 20.839], [3.517, 8.97, 23.431], [0.04, 3.724, 20.872], [2.569, 5.524, 19.342], [6.487, 0.212, 19.194], [4.888, 1.976, 24.909], [6.239, 9.051, 21.05], [10.179, 7.217, 22.969], [4.928, 7.222, 22.949], [1.079, 1.974, 20.858], [6.557, 4.231, 19.67], [8.77, 5.472, 23.453], [2.31, 8.963, 17.286], [8.769, 1.973, 23.453], [0.937, 7.217, 24.548], [7.655, 7.224, 23.158], [6.178, 0.225, 24.541], [4.886, 8.974, 24.905], [2.516, 9.031, 19.364], [0.938, 3.716, 24.548], [2.399, 0.217, 23.147], [4.927, 3.72, 22.953], [3.736, 0.271, 19.211], [1.339, 7.176, 19.175], [4.03, 5.467, 21.107], [6.179, 3.724, 24.54], [9.06, 1.958, 21.354], [6.263, 1.965, 20.994], [7.326, 5.474, 24.97], [3.739, 1.944, 21.29], [2.401, 3.72, 23.151], [10.142, 8.973, 24.925], [7.743, 8.994, 19.589], [3.901, 3.469, 19.153], [2.088, 1.966, 24.965], [7.994, 8.992, 17.624], [6.179, 7.224, 24.538], [9.13, 3.634, 19.43], [3.896, 7.397, 19.225], [5.066, 7.395, 20.817], [8.146, 5.543, 19.441], [4.832, 4.178, 15.087], [3.518, 1.969, 23.433], [7.329, 1.976, 24.975], [7.651, 0.226, 23.159], [4.996, 3.562, 20.826], [7.326, 8.976, 24.971], [3.517, 5.472, 23.433], [5.089, 0.25, 20.758], [2.398, 7.22, 23.146], [8.769, 8.975, 23.452], [9.046, 9.003, 21.32], [1.287, 3.866, 19.132], [1.917, 2.006, 17.261], [4.926, 0.223, 22.952], [10.146, 1.966, 24.922], [10.177, 0.213, 22.966], [0.069, 7.235, 20.899], [7.75, 1.917, 19.596], [10.332, 8.547, 17.592], [6.96, 0.216, 16.519], [2.292, 3.965, 15.774], [9.964, 2.985, 17.316], [6.338, 0.876, 10.371], [10.364, 4.655, 15.469], [2.436, 0.256, 15.701], [4.584, 4.451, 10.193], [9.239, 7.341, 19.385], [9.022, 0.278, 19.391], [0.937, 5.669, 12.395], [7.403, 7.581, 11.775], [3.114, 5.468, 17.443], [3.628, 7.38, 16.078], [1.146, 0.125, 19.133], [5.588, 6.319, 13.774], [3.744, 9.02, 21.244], [7.796, 10.187, 12.062], [7.622, 2.26, 17.616], [5.527, 4.49, 17.375], [6.923, 3.509, 13.379], [2.296, 2.139, 14.207], [5.949, 6.82, 16.355], [7.511, 7.96, 14.341]]}, "structure_after_r2SCAN": {"cell_angstrom": [10.5, 10.5, 30.0], "elements": "Si O O O O O Si O O O O O Si Si O Si O O O Si O O O Si O Si Si Si O O Si Si O Si Si Si O O O Si Si O Si O O Si O O O O O Si O Si O O O O Si O Si O Si O O O O O O O O O O O O O O O Hf Hf O O O O O Hf Hf Hf Hf O O O O O O O Hf O Hf Hf O Hf O Hf Hf O O O O O Hf O O O O O O Hf O O O Hf O O Hf Hf O Hf O O Hf O Hf Hf O Hf O O O O O O Hf Hf Sr Sr Sr Sr Sr O Sr Sr O O Sr Sr O Sr O O O O O Sr Sr O O O", "tags": "110111110011111110000100100001110110001000001000001010101010001011100111111222121221212111212211212222212221112112122112121111122212212211122211111111111111111111111111", "positions_angstrom": [[10.662, 2.554, 11.22], [7.733, 1.637, 13.932], [5.498, 1.942, 7.594], [5.452, 6.812, 10.569], [9.847, 1.939, 12.466], [3.401, 8.17, 9.522], [2.454, 6.868, 9.23], [9.982, 7.735, 15.077], [8.62, 5.064, 6.494], [3.021, 6.167, 7.8], [4.402, 1.388, 12.354], [7.47, 3.373, 10.548], [4.84, 8.222, 10.242], [4.657, 5.462, 13.468], [2.416, 5.817, 10.395], [2.726, 1.737, 12.603], [4.938, 4.433, 12.277], [2.45, 4.68, 5.591], [6.457, 4.384, 7.823], [3.416, 8.642, 6.055], [3.221, 0.674, 7.234], [8.288, 5.601, 9.086], [1.993, 8.897, 6.851], [6.089, 3.212, 6.772], [1.761, 2.598, 11.56], [8.752, 9.887, 7.116], [2.376, 6.126, 6.285], [6.188, 8.374, 7.606], [5.011, 3.895, 5.768], [4.812, 9.385, 11.421], [6.889, 7.129, 14.569], [4.082, 10.25, 12.65], [9.232, 0.253, 5.817], [8.506, 4.605, 10.469], [8.736, 0.796, 12.997], [0.744, 7.982, 7.378], [3.233, 3.182, 7.587], [9.786, 8.64, 7.289], [0.99, 7.526, 8.904], [7.53, 5.58, 7.61], [8.826, 3.444, 6.395], [0.48, 1.343, 7.434], [0.002, 1.269, 5.874], [3.533, 9.895, 5.025], [3.187, 6.134, 13.62], [3.462, 3.5, 5.987], [7.404, 2.807, 5.924], [4.726, 8.61, 6.988], [8.807, 0.345, 8.435], [3.287, 2.171, 5.08], [8.044, 5.92, 14.712], [3.953, 1.818, 8.136], [9.963, 7.962, 12.457], [2.821, 0.724, 5.628], [9.581, 10.207, 13.986], [9.991, 2.781, 5.468], [4.084, 1.815, 9.688], [9.069, 2.975, 7.937], [9.496, 6.173, 15.472], [6.768, 6.92, 7.188], [9.789, 1.638, 8.494], [0.836, 6.633, 6.447], [9.386, 8.601, 13.782], [7.237, 9.408, 6.942], [4.448, 9.794, 14.118], [10.422, 1.622, 9.936], [10.109, 4.03, 10.734], [3.229, 7.18, 5.374], [1.272, 0.677, 5.113], [8.387, 5.576, 11.727], [2.453, 10.58, 12.483], [6.034, 8.835, 9.176], [1.518, 6.191, 20.711], [9.398, 6.192, 20.87], [9.209, 6.076, 17.046], [10.513, 6.184, 24.52], [2.456, 6.19, 24.56], [8.024, 4.442, 22.752], [2.761, 2.654, 18.967], [1.308, 0.934, 24.14], [1.462, 9.662, 20.61], [10.55, 4.434, 22.563], [2.457, 9.683, 24.56], [7.073, 7.64, 19.311], [5.257, 6.196, 24.501], [10.78, 0.931, 20.446], [3.888, 9.688, 23.025], [0.395, 4.436, 20.497], [2.924, 6.209, 18.974], [6.877, 0.907, 18.784], [5.259, 2.695, 24.503], [6.603, 9.749, 20.622], [10.55, 7.936, 22.564], [5.298, 7.94, 22.543], [1.431, 2.688, 20.569], [6.947, 4.914, 19.299], [9.141, 6.192, 23.048], [2.607, 9.602, 16.938], [9.14, 2.692, 23.047], [1.308, 7.936, 24.142], [8.026, 7.944, 22.752], [6.549, 0.944, 24.135], [5.257, 9.693, 24.499], [2.846, 9.708, 19.001], [1.309, 4.435, 24.142], [2.77, 0.936, 22.742], [5.298, 4.439, 22.547], [4.143, 0.964, 18.703], [1.693, 7.871, 18.797], [4.408, 6.178, 20.724], [6.55, 4.443, 24.134], [9.401, 2.671, 20.948], [6.615, 2.65, 20.592], [7.697, 6.193, 24.564], [4.099, 2.639, 20.849], [2.772, 4.439, 22.745], [10.513, 9.692, 24.519], [8.133, 9.672, 19.203], [4.281, 4.219, 18.791], [2.459, 2.685, 24.559], [8.381, 9.623, 17.239], [6.55, 7.943, 24.132], [9.502, 4.324, 19.032], [4.25, 8.062, 18.817], [5.427, 8.09, 20.404], [8.527, 6.232, 19.042], [5.053, 4.623, 14.829], [3.889, 2.688, 23.028], [7.7, 2.695, 24.57], [8.022, 0.945, 22.753], [5.389, 4.277, 20.446], [7.697, 9.695, 24.565], [3.888, 6.191, 23.027], [5.458, 0.937, 20.32], [2.769, 7.939, 22.74], [9.14, 9.694, 23.046], [9.408, 9.724, 20.902], [1.656, 4.533, 18.818], [2.323, 2.728, 17.007], [5.297, 0.942, 22.546], [10.517, 2.685, 24.516], [10.548, 0.932, 22.56], [0.433, 7.933, 20.504], [8.111, 2.639, 19.217], [10.684, 9.041, 17.067], [7.311, 0.866, 16.268], [2.578, 4.473, 15.399], [10.375, 3.539, 16.995], [6.338, 1.163, 10.511], [10.604, 5.135, 14.953], [3.395, 0.996, 15.889], [4.518, 4.526, 10.061], [9.605, 8.024, 18.984], [9.413, 1.023, 18.954], [0.886, 5.98, 12.327], [7.717, 7.829, 11.329], [3.314, 6.076, 17.046], [3.848, 7.948, 15.685], [1.575, 0.872, 18.831], [5.863, 6.652, 13.394], [4.111, 9.741, 20.812], [8.042, 10.498, 11.788], [7.959, 2.983, 17.216], [5.841, 5.121, 17.038], [7.177, 3.908, 13.226], [2.54, 2.361, 14.042], [6.18, 7.365, 15.951], [7.742, 8.35, 13.867]]}, "run_times": ["melt and quench of 2 cells with the learned potential PET-MAD, 64 runs (168 atoms): 3,206 to 5,577 s each on 4 vCPUs (AMD EPYC, Intel Xeon).", "r²SCAN relaxation, 128 runs (168 atoms): 98 to 1,326 s each on 16 vCPUs (AMD EPYC, Intel Xeon).", "HSE06 single point, 4 runs (168 atoms): 426 to 1,154 s each on 16 vCPUs (AMD EPYC, Intel Xeon)."]}